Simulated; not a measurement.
{"film": "amorphous Ga₂O₃", "guest": "Al", "method": "Plane-wave PAW DFT in our DFT code, at Γ, in fixed periodic cells with one added atom of the guest. Many starts were proposed by a learned potential, and r²SCAN found every structure here, with a cutoff of 330 eV, coarse grids and a held total spin. Energies are single points at those structures, with a free spin and the program's search for lower electronic states, in r²SCAN, r²SCAN+rVV10 and PBEsol at 570 eV, and in HSE06 and DD-PBE0 at 510 eV. (The cutoffs are smooth, and the program's warnings quote their upper ends, 10% higher.) Another method may prefer another site, spin or path than r²SCAN's. DD-PBE0 is PBE0 with 1/ε∞ of exact exchange, here 0.29. A full shell with a wide gap was tested for a magnetic state only in r²SCAN. There is no spin–orbit coupling, and no thermal or zero-point term. A cell's highest filled and lowest empty Kohn–Sham levels are given where they lie at the guest, shifted for its images, which can put them outside the gap.", "cells": "The film is modelled by 6 periodic cells, with no surface, which were chosen from 8 for a low energy and a wide gap. First the learned potential PET-MAD-S 1.6 quenched them from the melt at a median rate of about 50 K/ps, with springs to keep hot anions from pairing. r²SCAN, in an earlier build of our DFT code, then aged each by keeping whichever of over 100 local disturbances lowered it, and r²SCAN+rVV10 relaxed it to zero stress. This record uses 2 of them.", "check_against_measurements": "We found no measured energy of solution or charge level to check these against. Ten ions' bonds in silica, two silicate glasses and As₂Se₃ were a mean of 3.7% from those in X-ray absorption, and mostly too long, which missed our mark of 3%. The measured ions have compensating charges nearby, which these lack, and six are in a glass of another composition.", "known_errors": "Cells scatter by a median 0.14 eV, and in 10 trials another seed's first search moved the stablest energy by a mean of 0.15 eV (each about 6% of a typical one), and at worst by 0.65 eV. In cells four times as large, 9 energies at charge +1 moved by a mean of 0.02 eV (about 1%), 16 at +2 by 0.10 eV (2%), and 10 at higher charges by 0.25 eV (5%), and at worst by 0.53 eV. About a tenth of charged sites have a potential that is centred away from the guest, and can be further off. VASP's r²SCAN, at the same structures, differed from 21 energies of solution by a mean of 0.04 eV (1.5%). A search twice as hard found a site over 0.1 eV lower for 16 of 81 charges, and ended that much higher for 3. Real films have rarer and deeper sites, and other defects, than a few small cells do, and their density may differ.", "film_alone": {"atoms_in_a_cell": {"Ga": 42, "O": 63}, "density_g_per_cm3": 5.33, "r²SCAN_permittivity_at_Γ_as_a_median_of_three_cells": {"static": 11.27, "optical": 3.47}, "gap_at_Γ_eV": {"r²SCAN": 2.6, "r²SCAN+rVV10": 2.55, "PBEsol": 1.95, "HSE06": 3.78, "DD-PBE0": 4.93}}, "definitions": "An energy of solution is that of moving one atom from its own crystal (fcc Al, relaxed in each semilocal method on a dense mesh), or from the vacuum, to the lowest site found in a cell. Any electrons go to or from the middle of that method's gap. A real contact sets another Fermi level, and each eV higher adds the charge × 1 eV, so a negative energy needn't mean that the metal dissolves. A charge is the whole cell's, and needn't be the guest's oxidation state. Its images are corrected by Kumagai and Oba's scheme. Charges from 0 to +3 were tried. A learned potential relaxed over 100 starts in a cell, in its voids and its bonds, and at each charge r²SCAN relaxed the lowest few and some others. In cell 1 r²SCAN also started from low sites found there for Mn, Ga and Fe. In cell 2 r²SCAN also started from low sites found there for Co, Ni and Ga. The guest replaces no atom, so a slow reaction with the film could end lower. A charge has values only if r²SCAN leaves no loose electron, hole or spin in the film in at least half of the cells, though the film's own bonds may take up or give a pair of electrons. A level under 0 or over the gap lies in a band. Two of the film's atoms count as bonded up to 0.33 Å over their covalent radii's sum, unless both are Si, Ge, B or P and they share two or more N, O or C neighbours. A bond is listed as broken or made only if their distance also changes by over 0.5 Å, and a metal's contacts with metals, Si or Ge aren't listed.", "stablest_charge_at_mid-gap": {"r²SCAN": "+3", "r²SCAN+rVV10": "+3", "PBEsol": "+3", "HSE06": "+3", "DD-PBE0": "+3"}, "its_mean_energy_of_solution_eV": {"from_its_crystal": {"r²SCAN": -6.22, "r²SCAN+rVV10": -6.38, "PBEsol": -6.01}, "from_the_free_atom": {"r²SCAN": -9.81, "r²SCAN+rVV10": -10.12, "PBEsol": -9.81, "HSE06": -10.33, "DD-PBE0": -10.63}}, "references'_moments_μB": {"the_free_atom": 1.0}, "methods_agree_on": {"the_sign_from_its_crystal": true, "the_sign_from_the_free_atom": true}, "by_charge": {"+3": {"mean_from_its_crystal_eV": {"r²SCAN": -6.22, "r²SCAN+rVV10": -6.38, "PBEsol": -6.01}, "mean_from_the_free_atom_eV": {"r²SCAN": -9.81, "r²SCAN+rVV10": -10.12, "PBEsol": -9.81, "HSE06": -10.33, "DD-PBE0": -10.63}, "r²SCAN_lowest_sites": {"cell 1": {"from_its_crystal_eV": -6.28, "charge_correction_in_that_eV": 1.16, "film's_bonds_changed": {"broken": {"Ga–O": 12}, "made": {"Ga–O": 9}}, "neighbours_Å": "O 1.78, O 1.80, O 1.88, O 1.90, O 1.91", "guest's_Bader_charge_e": 2.59, "cell's_moment_μB": 0, "highest_filled_level": {"over_the_film's_valence_edge_eV": -0.91, "share_on_the_guest": 0.01}, "atoms_within_3.6_Å_of_the_guest_xyz": "O -1.30 -0.05 1.22; O 0.03 1.59 -0.85; O 1.01 -1.57 0.18; O 1.43 0.70 1.03; O -0.60 -1.02 -1.50; Ga 1.78 2.18 -0.31; Ga 0.13 -2.69 -1.02; Ga 2.44 -1.08 1.29; O 2.49 0.89 -1.60; Ga -2.41 -1.45 1.57; Ga 1.28 1.01 2.89; Ga -1.23 2.38 -1.97; Ga -1.12 -0.41 -3.14; O -2.74 2.01 -0.88; Ga -1.56 0.74 3.11"}, "cell 2": {"charge_correction_in_that_eV": 0.84, "film's_bonds_changed": {"broken": {"Ga–O": 18}, "made": {"Ga–O": 15}}, "neighbours_Å": "O 1.77, O 1.78, O 1.78, O 1.79", "guest's_Bader_charge_e": 2.58, "cell's_moment_μB": 0, "atoms_within_3.6_Å_of_the_guest_xyz": "O -1.01 1.05 -1.00; O -0.04 -1.78 0.01; O -0.01 0.38 1.74; O 1.60 0.54 -0.59; O -2.44 -0.96 1.27; Ga 1.64 -2.49 0.36; Ga -0.65 2.24 1.96; Ga 2.34 1.93 0.47; Ga -0.72 0.83 -2.89; Ga -1.82 -2.50 0.32; Ga -1.42 -0.52 2.76; O -0.74 -1.08 -3.09; Ga -1.03 2.99 -1.13; O 1.10 2.83 1.56; O 2.65 -1.97 -1.12; Ga 3.13 -0.21 -1.58"}}}}, "charges_with_no_value": {"0": "In r²SCAN an electron lies in the film, away from the guest, in most or all of the cells.", "+1": "In r²SCAN an electron lies in the film, away from the guest, in most or all of the cells.", "+2": "In r²SCAN an electron lies in the film, away from the guest, in most or all of the cells."}, "run_times": ["the guest's starting places, by geometry alone, 2 runs: 5 s each on 4 vCPUs (AMD EPYC).", "relaxations with a learned potential, and not DFT, 16 runs (106 atoms): 5 to 22 s each on one shared H100.", "relaxations at each charge, in r²SCAN at the searches' cutoff, in our DFT code, 2 runs (106 atoms): 486 to 1,057 s each on 8 vCPUs (AMD EPYC, Intel Xeon).", "relaxations at each charge, in r²SCAN at the searches' cutoff, in our DFT code, 6 runs (106 atoms): 41 to 194 s each on 4 vCPUs (AMD EPYC).", "single points in r²SCAN, then r²SCAN+rVV10, then PBEsol, with the search for lower states, in our DFT code, 6 runs (105 to 106 atoms): 54 to 165 s each on 8 vCPUs (AMD EPYC, Intel Xeon).", "single points in HSE06, then DD-PBE0, with the search for lower states, in our DFT code, 6 runs (105 to 106 atoms): 13 to 28 s each on one H200.", "relaxations of the film with the guest taken out, in r²SCAN at the searches' cutoff, in our DFT code, 2 runs (105 atoms): 234 to 284 s each on 4 vCPUs (AMD EPYC).", "single points in r²SCAN, with the search for lower states, in our DFT code, 2 runs (105 atoms): 102 to 106 s each on 8 vCPUs (AMD EPYC).", "the free atom in r²SCAN, in our DFT code (1 atoms): 227 s on 8 vCPUs (AMD EPYC).", "the free atom in r²SCAN+rVV10, in our DFT code (1 atoms): 298 s on 8 vCPUs (AMD EPYC).", "the free atom in PBEsol, in our DFT code (1 atoms): 52 s on 8 vCPUs (AMD EPYC).", "the free atom in HSE06, in our DFT code (1 atoms): 107 s on 8 vCPUs (AMD EPYC).", "the free atom in DD-PBE0, in our DFT code (1 atoms): 121 s on 8 vCPUs (AMD EPYC).", "the guest's own crystal, relaxed in r²SCAN, in our DFT code (1 atoms): 9 s on 8 vCPUs (AMD EPYC).", "the guest's own crystal, relaxed in r²SCAN+rVV10, in our DFT code (1 atoms): 8 s on 8 vCPUs (AMD EPYC).", "the guest's own crystal, relaxed in PBEsol, in our DFT code (1 atoms): 6 s on 8 vCPUs (AMD EPYC)."]}